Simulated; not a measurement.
{"formula": "Ca5LaMg4", "space_group": "P4/mmm", "property": "plasma frequency and Fermi velocity", "method": {"name": "r²SCAN", "program": "The DFT code and BoltzTraP2 26.3.1", "known_error": "In our tests on 28 metals, its plasma frequencies missed the measured ones by 13% in the median and were mostly too high, most of all in the magnets Fe and FeSn, at 1.7 and 2.6 times the measured."}, "notes": ["BoltzTraP2 interpolated the bands from 1625 irreducible k-points. The sums over the Fermi surface are at 300 K, without spin–orbit coupling. The plasma frequency is Drude's, unscreened. All electrons are taken to have one mean free path λ, which isn't calculated. Correlations that make electrons heavier are left out.", "These are the figures of the magnetic order that is given, and can change much with that order.", "The remaining notes are on the crystal's structure and ground state.", "r²SCAN can give a metal moments that are too large, or that the real one lacks, and can choose the wrong order."], "structure": {"cell": {"a": 3.965, "c": 21.253}, "sites": [["Ca", "1a", 0, 0, 0], ["Ca", "2g", 0, 0, 0.1873], ["Ca", "2g", 0, 0, 0.3746], ["La", "1d", 0.5, 0.5, 0.5], ["Mg", "2h", 0.5, 0.5, 0.0926], ["Mg", "2h", 0.5, 0.5, 0.2826]], "relaxed_in": "r²SCAN", "starting_structure": "a calculated one from the Alexandria database"}, "values": {"plasma_frequency_eV": 3.23, "rms_fermi_velocity_1e5_m_per_s": 3.98, "resistivity_times_mean_free_path_1e-16_ohm_m2": 21.1, "lowest_plasma_frequency_eV": 1.67, "highest_plasma_frequency_eV": 3.78, "resistivity_times_mean_free_path_along_best_axis_1e-16_ohm_m2": 16.1, "resistivity_times_mean_free_path_along_worst_axis_1e-16_ohm_m2": 54.8}, "ground_state": {"method": "r²SCAN", "program": "dft", "energy_above_hull_meV_per_atom": 51, "magnetic_order": "antiferromagnetic"}, "notes_on_the_results": {"notes": ["The plasma frequency is 3.78 eV in the ab plane and 1.67 along c, with a root mean square of 3.23. On their own k-mesh, these sums have 0.84 states per eV and atom at the Fermi level.", "The resistivity times λ is 16.1 × 10⁻¹⁶ Ω m² in the ab plane and 54.8 along c, with a harmonic mean of 21.1."]}, "run_times": {"this_property": ["r²SCAN single point with band energies, 13 runs (20 atoms, 162 k-points, spin-polarised): from 44 s (bands at 28 k-points) to 3.9 min (bands at 320 k-points) on 16 vCPUs (AMD EPYC), summing to 36 min.", "BoltzTraP2, band interpolation and Boltzmann transport, 6 runs (20 atoms, 42 bands): from 4 s (28 irreducible k-points) to 36 s (1,625 irreducible k-points) on 4 vCPUs, summing to 74 s.", "Together these used 9.7 vCPU-hours."]}}